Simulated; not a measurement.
{"formula": "Pb2ZrTiO6", "space_group": "I4mm", "property": "Seebeck coefficient against doping and temperature", "of": {"carriers": "electrons"}, "method": {"name": "Boltzmann equation at a constant relaxation time, on r²SCAN's bands with spin–orbit coupling", "program": "The DFT code and BoltzTraP2 26.3.1"}, "notes": ["BoltzTraP2 interpolated the bands from 204 k-points that symmetry leaves distinct, and misses further points near the edges by about 1 meV.", "Each mass is that of one parabolic band with as many electrons and the same conductivity or Seebeck coefficient.", "The values without an axis are for grains of all orientations side by side.", "While one sign of carrier conducts, the coefficient depends on how the relaxation time changes with energy, and not on its length. The second set of values has scattering in proportion to the density of states, which in doped crystals missed measurements by more, nearly always falling short, and sometimes had the wrong sign.", "The highest power factor is sought among the dopings of 10¹⁷ to 10²¹ per cm³ that give the coefficient the carriers' own sign, and leave the Fermi level within 0.5 eV of the gap.", "Doping only moves the Fermi level in the static crystal's bands, which is crude at 10²¹ per cm³. Phonon drag and polarons are left out, and whether the crystal can be so doped or so heated isn't calculated.", "The remaining notes are on the crystal's structure and ground state.", "The gap in r²SCAN is typically 20 to 30% too narrow, by our tests."], "caution": "Some of these results are doubtful; see the notes after them.", "values": {"net_doping_per_cm3": [1e+18, 1e+19, 1e+20, 1e+21], "seebeck_coefficient_microvolt_per_K": {"300 K": [-560, -368, -198, -58], "600 K": [-672, -474, -281, -105], "900 K": [-721, -523, -326, -140]}, "seebeck_coefficient_with_scattering_by_density_of_states_microvolt_per_K": {"300 K": [-401, -209, -73, -42], "600 K": [-558, -362, -186, -71], "900 K": [-638, -441, -251, -94]}, "seebeck_coefficient_by_axis_microvolt_per_K": {"a": {"300 K": [-588, -393, -211, -58], "600 K": [-680, -482, -286, -104], "900 K": [-723, -525, -328, -138]}, "c": {"300 K": [-470, -278, -123, -65], "600 K": [-618, -421, -238, -113], "900 K": [-702, -505, -314, -157]}}, "conductivity_over_relaxation_time_1e18_per_ohm_m_s": {"300 K": [0.036, 0.35, 3.1, 25], "600 K": [0.028, 0.28, 2.7, 23], "900 K": [0.024, 0.24, 2.4, 21]}, "conductivity_over_relaxation_time_by_axis_1e18_per_ohm_m_s": {"a": {"300 K": [0.041, 0.41, 4.0, 34], "600 K": [0.037, 0.37, 3.6, 32], "900 K": [0.033, 0.33, 3.2, 29]}, "c": {"300 K": [0.025, 0.23, 1.4, 5.9], "600 K": [0.01, 0.1, 0.9, 6.1], "900 K": [0.0077, 0.076, 0.73, 6.0]}}, "fermi_level_above_the_conduction_band_bottom_eV": {"300 K": [-0.09, -0.03, 0.04, 0.17], "600 K": [-0.26, -0.14, -0.02, 0.16], "900 K": [-0.45, -0.27, -0.09, 0.14]}, "conductivity_mass_in_electron_masses": {"300 K": [0.79, 0.81, 0.91, 1.1], "600 K": [1.0, 1.0, 1.0, 1.2], "900 K": [1.2, 1.2, 1.2, 1.3]}, "seebeck_mass_in_electron_masses": {"300 K": [1.7, 1.7, 2.0, 2.0], "600 K": [2.0, 2.0, 2.0, 1.9], "900 K": [1.9, 1.9, 1.9, 1.8]}, "highest_power_factor_over_relaxation_time_1e10_W_per_m_K2_s": {"300 K": 14, "600 K": 30, "900 K": 43}, "doping_at_that_power_factor_per_cm3": {"300 K": 3e+20, "600 K": 5e+20, "900 K": 7e+20}, "seebeck_coefficient_at_that_power_factor_microvolt_per_K": {"300 K": -139, "600 K": -160, "900 K": -169}, "gap_of_these_bands_eV": 2.55}, "structure": {"cell": {"a": 5.679, "c": 8.428}, "sites": [["Pb", "4b", 0, 0.5, 0], ["Zr", "2a", 0, 0, 0.2235], ["Ti", "2a", 0, 0, 0.7208], ["O", "2a", 0, 0, 0.4527], ["O", "2a", 0, 0, 0.9351], ["O", "8c", 0.2427, 0.2427, 0.6829]], "relaxed_in": "r²SCAN", "starting_structure": "an ordered model of a disordered alloy, made by putting other elements into a structure from the Materials Project or the Crystallography Open Database and relaxing it with the learned potential PET-OMat"}, "ground_state": {"method": "r²SCAN", "program": "dft", "energy_above_hull_meV_per_atom": 31, "magnetic_order": "none"}, "notes_on_the_results": {"notes": ["The bands have a gap of 2.55 eV, against a gap of 2.61 eV without spin–orbit coupling.", "Within 0.3 eV of their bottom, the conduction bands have minima at the zone-boundary point k = (0, 0, 1) (one valley) and at Γ (one valley, 0.04 eV higher). Here k is in the reciprocal axes of the conventional cell. Valleys with a barrier of under 15 meV between them count as one.", "The remaining notes are on the crystal's structure and ground state.", "Another structure of this formula, one from the Materials Project in space group P4mm, lies 10 meV per atom below the crystal."], "on_the_method": {"known_error": "In our only tests with gaps over 1 eV in r²SCAN, on three oxides and TiCoSb, whose gaps reach 2.2 eV, it fell short of all 14 measured coefficients, typically by a third."}}, "run_times": {"this_property": ["r²SCAN+SOC single point with band energies, 3 runs (10 atoms, 75 k-points): from 14 s (bands at 76 k-points) to 25 s (bands at 124 k-points) on 16 vCPUs (AMD EPYC), summing to 54 s.", "BoltzTraP2, band interpolation and Boltzmann transport (10 atoms, 16 bands, 204 irreducible k-points): 10 s on 4 vCPUs (AMD EPYC).", "BoltzTraP2, band interpolation and search for valleys (10 atoms, 16 bands, 204 irreducible k-points): 3 s on 4 vCPUs (AMD EPYC).", "Together these used 15 vCPU-minutes."]}}